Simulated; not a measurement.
{"formula": "Bi2CuSbO6", "space_group": "P2_1/c", "property": "point defect", "of": {"defect": "O vacancy", "site": ["O", "4e", 0.3316, 0.7179, 0.4405]}, "method": {"name": "DD-RSH-CAM supercell at one k-point, with the atoms held where r²SCAN left them after a search in PBEsol, and corrected for its size", "program": "VASP 6.6.1, with our DFT code for the band gap and the permittivities, and pydefect 0.10.1 for the correction", "known_error": "Seven anion vacancies' levels were 0.2 eV from measured ones on average."}, "notes": ["Charges from +2 to 0 were calculated, in a supercell of 80 atoms whose images lie 11.1 Å apart. There, at one mean-value k-point, away from Γ, VASP relaxed nine defect structures with PBEsol, and then, with r²SCAN, the best at each charge that the defect held. A relaxation stops, often at its first step in the second functional, once it is predicted to gain under 4 meV more in the first or 8 meV in the second, and that gain is counted. One that runs out of steps may have up to 50 meV left. The size correction (after Kumagai and Oba) uses a static permittivity of 26 to 196 by axis. Of three sites it is on the one that is lowest at a charge of +2, by 0.16 and 0.22 eV in PBEsol. Its other charges were started only there, and on another site its levels may differ.", "The remaining notes are on the crystal's structure and ground state.", "r²SCAN binds monovalent Cu in oxides too weakly against divalent Cu and the metal, by about 0.1 eV for each Cu atom in our test against measurement. So it makes Cu₂O unstable against CuO and Cu, though the real one is stable.", "r²SCAN puts Cu's and Ag's filled d levels too high, so such a compound's gap is typically 0.8 to 1.5 eV too narrow, and can close.", "With spin–orbit coupling a gap in r²SCAN is usually too narrow, so it needn't be nearer the real one than the gap without."], "caution": "Some of these results are doubtful; see the notes after them.", "structure": {"cell": {"a": 5.828, "b": 6.482, "c": 9.003, "beta": 126.53}, "sites": [["Bi", "4e", 0.257, 0.0576, 0.756], ["Cu", "2a", 0, 0, 0], ["Sb", "2d", 0.5, 0, 0.5], ["O", "4e", 0.1549, 0.1194, 0.4582], ["O", "4e", 0.3316, 0.7179, 0.4405], ["O", "4e", 0.362, 0.0478, 0.2347]], "relaxed_in": "r²SCAN", "starting_structure": "a calculated one from the Alexandria database"}, "values": {"host_band_gap_eV": 3.81, "stable_charges": null, "transition_levels": [{"charges": "+2/0", "above_valence_band_eV": null, "below_conduction_band_eV": null}]}, "ground_state": {"method": "r²SCAN", "program": "our DFT code", "energy_above_hull_meV_per_atom": 99, "magnetic_order": "none"}, "notes_on_the_results": {"notes": ["VASP then ran DD-RSH-CAM on two of the defect's structures and on the perfect cell, with the atoms held. Those are the states that were stable in r²SCAN or might become so, and the hybrid hasn't tested any other charge. The valence-band top is the perfect cell's highest level, moved by r²SCAN's step from its k-point to the true top, and the gap of 3.8 eV is DD-RSH-CAM's by our DFT code. These values leave out spin–orbit coupling, which narrows the ground state's gap by 0.37 eV. DD-RSH-CAM's share of exact exchange falls from 100% at short range to 16% at long range, which is the inverse of the crystal's electronic permittivity, and is half way between at 0.4 Å. In our tests DD-RSH-CAM gives Cu₂O its measured gap, but makes those of CuCl, CuBr and CuI 0.5 to 0.8 eV too wide.", "As the Fermi level rises through the gap, the defect's charge seems to go from +2 to 0. (+2/0) isn't settled: at a charge of +1, not every starting structure settled in the search for a distortion that traps its electron. Whatever that state's energy, the charges +2 and 0 cross 1.97 eV above the valence-band top and 1.83 eV below the conduction-band bottom. The charge of 0 may not be stable at all, since the state at a charge of +1 may lie lower. No negative state was found to be stable in the gap.", "Counting from the valence-band top, the study from r²SCAN's energies, in HSE06's gap of 2.9 eV, has (+2/0) unsettled at 1.13 eV.", "At a charge of +2, its nearest Sb (at first 1.99 Å away) moves about 0.3 Å outwards, and its nearest Bi (at first 2.30 Å away) moves about 0.3 Å outwards. At a charge of 0, its nearest Sb (at first 1.99 Å away) moves about 0.2 Å inwards, and its nearest Bi (at first 2.30 Å away) moves about 0.35 Å outwards.", "At a charge of 0, DD-RSH-CAM leaves a force of 1.2 eV/Å, net of any in the perfect cell, on an atom, so that state might gain up to some tenths of an eV by relaxing.", "No run was made at a negative charge, since the search stops where PBEsol shows no level of the defect's own for more electrons, so such a state isn't ruled out. Not every starting structure settled in the search for a distortion that traps an electron at a charge of +2, so a lower state at a charge of +1 may have been missed."]}, "run_times": {"this_property": ["Our DFT code, r²SCAN DFPT permittivity and Born charges with their ground state (20 atoms, 54 k-points, further k-points of its own for the field's response): 41 s on 16 vCPUs (Intel Xeon).", "Our DFT code, RPA@r²SCAN dielectric matrix at one q-point with its ground state (20 atoms, 2 k-points, 1,140 empty bands, 150 eV screening cutoff): 26 s on 16 vCPUs (AMD EPYC).", "Our DFT code, DD-RSH-CAM single point (20 atoms, 36 k-points): 70 s on 16 vCPUs (AMD EPYC).", "Our DFT code, DD-RSH-CAM's screened stand-in single point with band energies (20 atoms, 36 k-points, bands at 4 k-points): 2.7 min on 16 vCPUs (Intel Xeon).", "Our DFT code, r²SCAN single point (20 atoms, 36 k-points): 15 s on 4 vCPUs (AMD EPYC).", "Our DFT code, HSE06 single point with band energies (20 atoms, 36 k-points, bands at 4 k-points): 81 s on 16 vCPUs (AMD EPYC).", "Our DFT code, r²SCAN single point with band energies (20 atoms, 80 k-points, bands at 4 k-points): 35 s on 4 vCPUs (Intel Xeon).", "Our DFT code, r²SCAN DFPT Γ-point phonons, permittivity and Born charges with their ground state (20 atoms, 54 k-points, further k-points of its own for the field's response): 2.1 min on 16 vCPUs (Intel Xeon).", "Our DFT code, r²SCAN DFPT Γ-point phonons with their ground state (20 atoms, 224 k-points): 2.3 min on 16 vCPUs (AMD EPYC).", "pydefect, finite-size charge corrections, 15 runs: 2 to 5 s each on 4 vCPUs (AMD EPYC), summing to 47 s.", "Its runs, timed or not, include those on the perfect crystal, and the semilocal search for the defect's structures."]}}